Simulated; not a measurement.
{"formula": "MgHg2Se3", "space_group": "Imm2", "property": "point defect", "of": {"defect": "Al on Mg's site"}, "method": {"name": "r²SCAN+rVV10 supercell at one k-point, searched from several starting structures in PBEsol, corrected for its size, and set against HSE06's band edges", "program": "VASP 6.6.1, with our DFT code for the band edges and the permittivity, and pydefect 0.10.1 for the correction"}, "notes": ["Only the nearest neighbours are listed, so longer bonds may be left out."], "caution": "Some of these results are doubtful; see the notes after them.", "values": {"host_band_gap_eV": 0.97, "stable_charges": [1, 0], "transition_levels": [{"charges": "+1/0", "above_valence_band_eV": 0.96, "below_conduction_band_eV": 0.01, "kind": "shallow donor"}], "formation_energy_with_fermi_level_at_valence_band_top_eV": {"+1": -0.97, "0": -0.01}, "formation_energy_with_fermi_level_in_mid_gap_eV": -0.49, "growth_for_these_energies": {"favours_the_defect": "most", "chemical_potentials_from_elements_at_0_K_eV": {"Al": -1.83, "Mg": -2.44}, "in_equilibrium_with": ["the phases into which the crystal would decompose, in its place", "elemental Hg", "solid HgSe from the Materials Project", "solid MgSe from the Materials Project", "solid HgAl₂Se₄ from the Materials Project"]}}, "structure": {"cell": {"a": 4.314, "b": 12.865, "c": 6.041}, "sites": [["Mg", "2a", 0, 0, 0], ["Hg", "4d", 0, 0.3343, 0.0058], ["Se", "2b", 0, 0.5, 0.2712], ["Se", "4d", 0, 0.1619, 0.2479]], "relaxed_in": "r²SCAN+rVV10", "starting_structure": "a calculated one from the Alexandria database"}, "ground_state": {"method": "r²SCAN+rVV10", "program": "our DFT code", "energy_above_hull_meV_per_atom": 36, "magnetic_order": "none"}, "notes_on_the_results": {"notes": ["Charges from +1 to −1 were calculated, in a supercell of 48 atoms whose images lie 10.5 Å apart. There, at one mean-value k-point, away from Γ, VASP relaxed ten defect structures with PBEsol, and then, with r²SCAN+rVV10, the best at each charge that the defect held. A relaxation stops, often at its first step in the second functional, once it is predicted to gain under 4 meV more in the first or 8 meV in the second, and that gain is counted. One that runs out of steps may have up to 50 meV left. The size correction (after Kumagai and Oba) uses a static permittivity of 14.3 to 16.9 by axis, from our DFT code's perturbation theory with r²SCAN. That functional gives this crystal a direct gap of only 0.53 eV, so the permittivity is a rough one, from a coarse k-mesh that avoids the points of high symmetry.", "Aligned by the mean electrostatic potential, HSE06's valence-band top lies 0.26 eV below r²SCAN+rVV10's, and its conduction-band bottom 0.23 eV above r²SCAN+rVV10's, whose gap is 0.48 eV with the supercell's settings. These values leave out spin–orbit coupling, which narrows the ground state's gap by 0.08 eV. Unless it is said below, a deep level stays put while those edges move, so its depth changes by that edge's shift.", "The level (+1/0) is shallow: no deeper state of its electron was found by a search that began in PBEsol, and a hydrogen-like model with a calculated band mass of 0.091 free-electron masses binds it by under 0.01 eV.", "At a charge of +1, it has 4 Se at 2.42 Å, where Mg had 4 Se at 2.56 Å.", "These energies put the crystal 36 meV per atom above its competing phases of other formulas, so it is taken as level with them, which narrows the chemical potentials' range or fixes them.", "At a charge of −1 the extra electrons spread widely from each of the search's usual starting structures that settled in PBEsol, whose conduction band lies too low. So four distorted starting structures were relaxed again at a k-point where that band lies 0.49 eV higher. None gave a settled structure with those electrons localised in the gap. A DX centre isn't ruled out.", "When neutral it costs about nothing, so it mixes freely with the host.", "The remaining notes are on the crystal's structure and ground state.", "In r²SCAN+rVV10, a gap as narrow as this crystal's is often half the real one, or less."], "on_the_method": {"known_error": "Twenty donors' levels were 0.15 eV from measured ones on average, but the seven deeper than 0.1 eV were 0.4 off and the worst 1.4; formation energies were 0.5 eV off for Schottky and Frenkel pairs, nearly all in halides, and a like calculation of neutral oxygen vacancies was 0.8 eV off."}}, "run_times": {"this_property": ["Our DFT code, r²SCAN single point, 2 runs (6 atoms): 7 s (72 k-points) and 12 s (240 k-points) on 4 vCPUs (Intel Xeon 6975P-C).", "Our DFT code, r²SCAN single point with band energies, 2 runs (6 atoms, 135 k-points): 13 s (bands at 4 k-points) and 34 s (bands at 136 k-points) on 4 vCPUs.", "Our DFT code, HSE06 single point (6 atoms, 135 k-points): 59 s on 16 vCPUs (AMD EPYC).", "Our DFT code, r²SCAN single point with band energies (6 atoms, 135 k-points, bands at 4 k-points): 7 s on 4 vCPUs (AMD EPYC).", "Our DFT code, r²SCAN DFPT permittivity and Born charges with their ground state (6 atoms, 48 k-points): 3.3 min on 4 vCPUs (Intel Xeon 6975P-C).", "Our DFT code, r²SCAN DFPT Γ-point phonons with their ground state (6 atoms, 48 k-points): 7.2 min on 4 vCPUs (AMD EPYC).", "pydefect, finite-size charge corrections, 9 runs: 2 to 3 s each on 4 vCPUs (AMD EPYC), summing to 23 s.", "Its runs, timed or not, include those on the perfect crystal, and any on an element, but not those behind its hull of competing phases."]}}